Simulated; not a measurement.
{"formula": "LaMg4Ge2", "space_group": "P4_2/mnm", "property": "electric field gradients and quadrupole couplings", "method": {"name": "r²SCAN", "program": "dft", "known_error": "In our tests on 74 crystals, 83 quadrupole couplings of various elements lay typically 10% from the measured ones, and within 25% four times in five, though small ones can be far off."}, "notes": ["The gradients are for atoms at rest. Vzz is the tensor's principal value of largest size. A coupling is the size of eQVzz/h, for the isotope's tabulated quadrupole moment Q (Stone, IAEA, INDC(NDS)-0833, 2021)."], "caution": "Some of these results are doubtful; see the notes after them.", "structure": {"cell": {"a": 8.524, "c": 4.297}, "sites": [["La", "2a", 0, 0, 0], ["Mg", "8i", 0.1603, 0.5912, 0], ["Ge", "4f", 0.2963, 0.2963, 0]], "relaxed_in": "r²SCAN", "starting_structure": "a calculated one from the Alexandria database"}, "values": {"sites": {"La": {"Vzz_1e21_V_per_m2": 4.59, "asymmetry": 0.14, "Vzz_axis": "at right angles to c (towards a neighbouring Ge)", "isotope": "139La", "quadrupole_coupling_size_MHz": 22.9, "highest_NQR_line_MHz": 4.89}, "Mg": {"Vzz_1e21_V_per_m2": -0.34, "asymmetry": 0.0, "isotope": "25Mg", "quadrupole_coupling_size_MHz": 1.62, "highest_NQR_line_MHz": 0.486}, "Ge": {"Vzz_1e21_V_per_m2": 5.74, "asymmetry": 0.23, "isotope": "73Ge", "quadrupole_coupling_size_MHz": 27.2, "highest_NQR_line_MHz": 4.52}}}, "ground_state": {"method": "r²SCAN", "program": "dft", "energy_above_hull_meV_per_atom": 34, "magnetic_order": "none"}, "notes_on_the_results": {"notes": ["Among the atoms of La, Vzz lies along 2 different directions.", "At Mg and Ge, a coarser mesh of k-points may change the gradient by up to a quarter, or by 0.04 × 10²¹ V/m² where it is small."]}, "run_times": {"this_property": ["r²SCAN single point with electric field gradients (14 atoms, 648 k-points): 14 s on 16 vCPUs (AMD EPYC).", "r²SCAN single point with electric field gradients (14 atoms, 256 k-points): 23 s on 4 vCPUs (AMD EPYC).", "Together these used 5.3 vCPU-minutes."]}}